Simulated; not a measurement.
{"formula": "Y4ScIn3", "space_group": "R-3m", "property": "plasma frequency and Fermi velocity", "method": {"name": "r²SCAN", "program": "The DFT code and BoltzTraP2 26.3.1", "known_error": "In our tests on 28 metals, its plasma frequencies missed the measured ones by 13% in the median and were mostly too high, most of all in the magnets Fe and FeSn, at 1.7 and 2.6 times the measured."}, "notes": ["BoltzTraP2 interpolated the bands from 2953 irreducible k-points. The sums over the Fermi surface are at 300 K, without spin–orbit coupling, averaged over magnetic domains. The plasma frequency is Drude's, unscreened. All electrons are taken to have one mean free path λ, which isn't calculated. Correlations that make electrons heavier are left out.", "These are the figures of the magnetic order that is given, and can change much with that order.", "The remaining notes are on the crystal's structure and ground state.", "r²SCAN can give a metal moments that are too large, or that the real one lacks, and can choose the wrong order."], "caution": "The crystal's structure or ground state is in some doubt; see the notes after the results.", "structure": {"cell": {"a": 5.327, "c": 26.576}, "sites": [["Y", "6c", 0, 0, 0.1283], ["Y", "6c", 0, 0, 0.3812], ["Sc", "3a", 0, 0, 0], ["In", "3b", 0, 0, 0.5], ["In", "6c", 0, 0, 0.2613]], "relaxed_in": "r²SCAN", "starting_structure": "a calculated one from the Alexandria database"}, "values": {"plasma_frequency_eV": 1.39, "rms_fermi_velocity_1e5_m_per_s": 1.65, "resistivity_times_mean_free_path_1e-16_ohm_m2": 46.7, "lowest_plasma_frequency_eV": 1.24, "highest_plasma_frequency_eV": 1.45, "resistivity_times_mean_free_path_along_best_axis_1e-16_ohm_m2": 42.8, "resistivity_times_mean_free_path_along_worst_axis_1e-16_ohm_m2": 57.2}, "ground_state": {"method": "r²SCAN", "program": "dft", "energy_above_hull_meV_per_atom": 92, "magnetic_order": "antiferromagnetic"}, "notes_on_the_results": {"notes": ["The plasma frequency is 1.45 eV in the ab plane and 1.24 along c, with a root mean square of 1.39. On their own k-mesh, these sums have 0.74 states per eV and atom at the Fermi level.", "The resistivity times λ is 42.8 × 10⁻¹⁶ Ω m² in the ab plane and 57.2 along c, with a harmonic mean of 46.7.", "The remaining notes are on the crystal's structure and ground state.", "In its magnetic order, a distortion strains the crystal by up to 2.3% and shifts atoms by up to 0.02 Å, which is averaged out in the structure that is given."]}, "run_times": {"this_property": ["r²SCAN single point with band energies, 13 runs (16 atoms, 256 k-points, spin-polarised): from 60 s (bands at 148 k-points) to 2.6 min (bands at 738 k-points) on 16 vCPUs (AMD EPYC), summing to 24 min.", "BoltzTraP2, band interpolation and Boltzmann transport, 5 runs (16 atoms, 20 bands): from 4 s (58 irreducible k-points) to 53 s (2,953 irreducible k-points) on 4 vCPUs (AMD EPYC), summing to 73 s.", "Together these used 6.5 vCPU-hours."]}}